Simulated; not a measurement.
{"formula": "K2LiTlSb2", "space_group": "Ibam", "property": "relaxed structure and formation energy", "method": {"name": "r²SCAN+rVV10", "program": "dft"}, "notes": ["A learned potential took the relaxation's first steps, and DFT finished it. No distortion of lower symmetry was looked for, except any that an order of spins or orbitals brings, so the crystal may be unstable against one.", "The values with spin–orbit coupling rest on a further run, with no atom moved. All the others leave it out.", "The hull is built from a list of measured and predicted phases of these elements, in the same method. Most of those were relaxed by a learned potential and then loosely by DFT, which in a few left the potential's cell as it was.", "Without spin–orbit coupling, which lowers free atoms of Tl, Pb, Bi and Po, the cohesive energy is too high.", "The formation energy is relative to bcc K, bcc Li, hcp Tl and rhombohedral Sb.", "Our list of phases has no other structure of this formula, so none was compared."], "caution": "Some of these results are doubtful; see the notes after them.", "values": {"formation_energy_eV_per_atom": -0.52, "energy_above_hull_meV_per_atom": 0, "cohesive_energy_eV_per_atom": 2.42, "band_gap_eV": 0.0, "states_at_fermi_level_per_eV_per_atom": 0.08, "unenhanced_sommerfeld_coefficient_mJ_per_K2_per_mol_of_atoms": 0.18, "density_g_per_cm3": 4.61, "volume_Å3_per_atom": 31.99, "magnetic_order": "none", "formation_energy_with_spin_orbit_eV_per_atom": -0.526, "band_gap_with_spin_orbit_eV": 0.0, "states_at_fermi_level_with_spin_orbit_per_eV_per_atom": 0.11, "dimensions_of_bonding": 3, "is_polar": false, "nearest_neighbours_Å": {"Li–Sb": 2.96, "Tl–Sb": 2.98, "K–Sb": 3.54}, "neighbours": {"K": "5 Sb at 3.54 to 3.66 Å, 2 Tl at 3.68 Å, 2 Li at 3.69 Å and 4 K (2 at 4.26 and 2 at 4.35 Å)", "Li": "4 Sb at 2.96 Å, 2 Tl at 3.38 Å, 2 Li at 3.50 Å and 4 K at 3.69 Å", "Tl": "4 Sb at 2.98 Å, 2 Li at 3.38 Å, 2 Tl at 3.50 Å and 4 K at 3.68 Å", "Sb": "2 Li at 2.96 Å, 2 Tl at 2.98 Å and 5 K at 3.54 to 3.66 Å"}, "lowest_mixture_of_other_formulas": [{"formula": "KSb", "space_group": "P2_1/c", "share_of_atoms": 0.444, "formation_energy_eV_per_atom": -0.567, "structure_is_from": "the Materials Project"}, {"formula": "Li3Sb", "space_group": "P6_3/mmc", "share_of_atoms": 0.222, "formation_energy_eV_per_atom": -0.729, "structure_is_from": "the Materials Project"}, {"formula": "K6Tl2Sb3", "space_group": "C2/c", "share_of_atoms": 0.204, "formation_energy_eV_per_atom": -0.517, "structure_is_from": "the Materials Project"}, {"formula": "Tl", "share_of_atoms": 0.13}], "energy_above_that_mixture_meV_per_atom": -1}, "structure": {"cell": {"a": 6.767, "b": 16.208, "c": 7.001}, "sites": [["K", "8j", 0.2481, 0.3296, 0], ["Li", "4a", 0, 0, 0.25], ["Tl", "4b", 0.5, 0, 0.25], ["Sb", "8j", 0.2474, 0.1046, 0]], "relaxed_in": "r²SCAN+rVV10", "before_relaxation": {"source": "a calculated one from the Alexandria database", "space_group": "Ibam", "cell": {"a": 6.81, "b": 16.561, "c": 7.092}, "sites": [["K", "8j", 0.2459, 0.3287, 0], ["Li", "4a", 0, 0, 0.25], ["Tl", "4b", 0.5, 0, 0.25], ["Sb", "8j", 0.2442, 0.1042, 0]]}}, "notes_on_the_results": {"notes": ["The states at the Fermi level are averaged over about 0.1 eV. Its bands overlap so little that this average may be what gives it most of them, so they and the Sommerfeld coefficient are only rough.", "The relaxed crystal is itself among the listed phases, one from Alexandria.", "No moments survive from a start with parallel spins.", "It has no gap, as the valence and conduction bands overlap, by at least 0.06 eV.", "With spin–orbit coupling it has no gap, as the valence and conduction bands overlap by at least 0.03 eV. Without it there is none, as they overlap by at least 0.06 eV. The two overlaps come from different k-points, so a change in them needn't all be the coupling's.", "Its bands, in r²SCAN+rVV10, touch or overlap only slightly, and that functional can close a real gap."], "on_the_method": {"known_error": "On compounds with a large volume per atom in our tests, it missed measured formation enthalpies by 0.06 eV per atom and volumes by 1.7% on average. Its competing phases and elements may have used any of our builds. Put on one zero, their energies agreed within 0.13 meV per atom in nine of ten, but about one magnetic run in fifty ended in another state."}}, "run_times": {"relaxation_and_ground_state": ["The learned potential PET-MAD, first guess at the structure, which DFT may not use (12 atoms): 12 s on 4 vCPUs (AMD EPYC).", "r²SCAN+rVV10 single point, 2 runs (12 atoms): 15 s (96 k-points, light settings) and 35 s (32 k-points, spin-polarised) on 4 vCPUs (Intel Xeon).", "r²SCAN+rVV10 single point, 2 runs (12 atoms): 11 s (243 k-points) and 13 s (96 k-points, spin-polarised, light settings) on 16 vCPUs (Intel Xeon).", "r²SCAN+rVV10 relaxation (12 atoms, 120 k-points, 6 steps): 11 s on 16 vCPUs (Intel Xeon).", "r²SCAN+rVV10 single point with band energies, 3 runs (12 atoms, 120 k-points): from 10 s (bands at 11 k-points) to 32 s (bands at 350 k-points) on 16 vCPUs (Intel Xeon), summing to 55 s.", "r²SCAN+rVV10 single point with density of states (12 atoms, 48 k-points, 384-point k-mesh for the density of states): 12 s on 16 vCPUs (Intel Xeon).", "r²SCAN+rVV10+SOC single point with density of states (12 atoms, 48 k-points, 384-point k-mesh for the density of states): 2.6 min on 16 vCPUs (Intel Xeon).", "r²SCAN+rVV10+SOC single point with band energies (12 atoms, 48 k-points, bands at 12 k-points): 14 s on 16 vCPUs (Intel Xeon).", "Together these used 77 vCPU-minutes."]}}